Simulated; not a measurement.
{"formula": "Cu3PSe4", "space_group": "Pmn2_1", "property": "orbital make-up of the electronic states", "method": {"name": "r²SCAN, with Löwdin's projections of the states", "program": "our DFT code", "known_error": "In our tests on 61 crystals, our DFT code and VASP agreed within 0.05 eV on a centre and 1 point on a share nine times in ten, but another choice of orbitals often changes a share by 10 to 60% of itself, and typically moves a centre by 0.1 eV, or by 0.3 for an early metal's d and 0.7 for a metal's p."}, "notes": ["Our DFT code projects the states on free atoms' orbitals, made orthogonal by Löwdin's method, and our own script averages over energy, so counts and shares are approximate.", "A shell's centre is the mean energy of the middle 80% of its filled states, over all its element's atoms, and its marks are the means around their 10% and 90% points. Its count includes its share of the bonds, so a formally empty shell has one too.", "Energies are from the valence-band top, and states are counted down to −12 eV, or −17 for P 3p and Se 4p. A shell may have gaps between its marks, so its centre is a mean and needn't be a level. Weight in a distant band can pull a mark far out, and the centre too.", "The shares of the highest filled and the lowest empty state are means over any states that are degenerate with them. Those within 0.3 eV can differ, since a flatter band nearby can outweigh that state.", "The rest of the states lies in shells that aren't named, such as most elements' outer s, or in no orbital, as between the atoms. At the lowest empty state it is so large that the named shells are a poor description. Most metals' empty p shells aren't projected on, so their neighbours' counts and shares take in part of that weight.", "These states are calculated without spin–orbit coupling, which would split Se 4p.", "The remaining notes are on the crystal's structure and ground state.", "r²SCAN puts Cu's and Ag's filled d levels too high, so such a compound's gap is typically 0.6 to 1.1 eV too narrow, and can close."], "values": {"filled_shells": {"Cu 3d": {"electrons_per_atom": 9.8, "centre_eV": -2.33, "lower_mark_eV": -4.0, "upper_mark_eV": -1.2}, "P 3p": {"electrons_per_atom": 3.0, "centre_eV": null, "lower_mark_eV": null, "upper_mark_eV": -2.5}, "Se 4p": {"electrons_per_atom": 4.6, "centre_eV": -4.17, "lower_mark_eV": -6.9, "upper_mark_eV": -1.0}}, "shares_within_0.3_eV_of_the_valence_band_top_percent": {"Se 4p": 52, "Cu 3d": 43, "P 3p": 1, "the rest": 4}, "shares_within_0.3_eV_of_the_conduction_band_bottom_percent": {"Se 4p": 51, "Cu 3d": 12, "P 3p": 3, "the rest": 34}, "shares_of_the_highest_filled_state_percent": {"Se 4p": 55, "Cu 3d": 41, "the rest": 3}, "shares_of_the_lowest_empty_state_percent": {"Se 4p": 36, "Cu 3d": 6, "P 3p": 1, "the rest": 57}}, "structure": {"cell": {"a": 7.675, "b": 6.667, "c": 6.377}, "sites": [["Cu", "2a", 0, 0.1538, 0], ["Cu", "4b", 0.2465, 0.3242, 0.4897], ["P", "2a", 0, 0.8275, 0.4989], ["Se", "2a", 0, 0.1453, 0.6231], ["Se", "2a", 0, 0.8214, 0.1424], ["Se", "4b", 0.2427, 0.6639, 0.6168]], "relaxed_in": "r²SCAN", "starting_structure": "a measured one from the Crystallography Open Database"}, "ground_state": {"method": "r²SCAN", "program": "our DFT code", "energy_above_hull_meV_per_atom": 0, "magnetic_order": "none"}, "notes_on_the_results": {"notes": ["Part of P 3p lies far down, among the s bands, which pull its lower mark down to −14.4 eV, and can pull its centre too, which comes out at −7.01 eV, so neither is given as a value."]}, "run_times": {"this_property": ["Our DFT code, r²SCAN single point with density of states (16 atoms, 100 k-points, 648-point k-mesh for the density of states): 97 s on 16 vCPUs (AMD EPYC)."]}}